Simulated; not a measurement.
{"formula": "Ag3SbSe2S2", "space_group": "C2", "property": "point defect", "of": {"defect": "Ag vacancy", "site": ["Ag", "4c", 0.2191, 0.3434, 0.2694]}, "method": {"name": "r²SCAN+rVV10 supercell at one k-point, searched from several starting structures in PBEsol, corrected for its size, and set against HSE06's band edges", "program": "VASP 6.6.1, with our DFT code for the band edges and the permittivity, and pydefect 0.10.1 for the correction"}, "notes": ["The remaining notes are on the crystal's structure and ground state.", "r²SCAN+rVV10 puts Cu's and Ag's filled d levels too high, so such a compound's gap is typically 0.6 to 1.1 eV too narrow, and can close."], "caution": "Some of these results are doubtful; see the notes after them.", "values": {"host_band_gap_eV": 1.08, "stable_charges": [0, -1], "transition_levels": [{"charges": "0/-1", "above_valence_band_eV": 0.03, "below_conduction_band_eV": 1.05, "kind": "shallow acceptor"}], "formation_energy_with_fermi_level_at_valence_band_top_eV": {"0": 1.02, "-1": 1.06}, "formation_energy_with_fermi_level_in_mid_gap_eV": 0.52, "growth_for_these_energies": {"favours_the_defect": "most", "chemical_potentials_from_elements_at_0_K_eV": {"Ag": -0.16}, "in_equilibrium_with": ["the phases into which the crystal would decompose, in its place", "solid AgSe₂ (structure by analogy)", "solid Ag₂Se from the Materials Project"]}}, "structure": {"cell": {"a": 12.639, "b": 5.698, "c": 6.149, "beta": 118.61}, "sites": [["Ag", "2a", 0, 0, 0], ["Ag", "4c", 0.2191, 0.3434, 0.2694], ["Sb", "2b", 0, 0.4438, 0.5], ["Se", "4c", 0.1435, 0.169, 0.8354], ["S", "4c", 0.1099, 0.6717, 0.3511]], "relaxed_in": "r²SCAN+rVV10", "starting_structure": "a calculated one from the Open Quantum Materials Database"}, "ground_state": {"method": "r²SCAN+rVV10", "program": "our DFT code", "energy_above_hull_meV_per_atom": 42, "magnetic_order": "none"}, "notes_on_the_results": {"notes": ["Charges from +1 to −1 were calculated, in a supercell of 48 atoms whose images lie 10.7 Å apart. There, at one mean-value k-point, away from Γ, VASP relaxed eight defect structures with PBEsol, and then, with r²SCAN+rVV10, the best at each charge that the defect held. A relaxation stops, often at its first step in the second functional, once it is predicted to gain under 4 meV more in the first or 8 meV in the second, and that gain is counted. One that runs out of steps may have up to 50 meV left. The size correction (after Kumagai and Oba) uses a static permittivity of 10.7 to 14.6 by axis. Of two sites it is on the one that is lowest at a charge of −1, by 0.19 eV in PBEsol. Its other charges were started only there, and on another site its levels may differ.", "Aligned by the mean electrostatic potential, HSE06's valence-band top lies 0.38 eV below r²SCAN+rVV10's, and its conduction-band bottom 0.17 eV above r²SCAN+rVV10's, whose gap is 0.53 eV with the supercell's settings. These values leave out spin–orbit coupling, which hardly changes the ground state's gap. Unless it is said below, a deep level stays put while those edges move, so its depth changes by that edge's shift.", "The level (0/−1) is shallow: no deeper state of its hole was found by a search that began in PBEsol, and a hydrogen-like model with a calculated band mass of 0.39 free-electron masses binds it by roughly 0.034 eV.", "At a charge of −1, its 2 nearest S (at first 2.51 Å away) move about 0.2 Å inwards, and its 2 nearest Se (at first 2.57 to 2.82 Å away) move by 0.2 to 0.4 Å inwards.", "These energies put the crystal 42 meV per atom above its competing phases of other formulas, so it is taken as level with them, which narrows the chemical potentials' range or fixes them.", "With the Fermi level less than 0.02 eV below the conduction-band bottom its energy is below zero, so it would form until it had pushed the Fermi level back.", "The remaining notes are on the crystal's structure and ground state.", "The crystal's relaxation moved far from the starting structure."], "on_the_method": {"known_error": "This sort of defect wasn't checked systematically, but donors' levels deeper than 0.1 eV were 0.4 eV from measured ones on average, and anion vacancies' 0.6 eV; formation energies were 0.5 eV off for Schottky and Frenkel pairs, nearly all in halides, and a like calculation of neutral oxygen vacancies was 0.8 eV off."}}, "run_times": {"this_property": ["Our DFT code, r²SCAN single point, 2 runs (8 atoms): 22 s (200 k-points) and 46 s (48 k-points) on 4 vCPUs.", "Our DFT code, r²SCAN single point with band energies (8 atoms, 120 k-points, bands at 172 k-points): 19 s on 16 vCPUs (AMD EPYC).", "Our DFT code, r²SCAN single point with band energies (8 atoms, 120 k-points, bands at 5 k-points): 25 s on 4 vCPUs (AMD EPYC).", "Our DFT code, HSE06 single point with band energies (8 atoms, 75 k-points, bands at 2 k-points): 96 s on 16 vCPUs (AMD EPYC).", "Our DFT code, r²SCAN single point with band energies (8 atoms, 5×5×5 k-mesh, bands at 4 k-points): 16 s on 4 vCPUs (AMD EPYC).", "Our DFT code, r²SCAN DFPT Γ-point phonons, permittivity and Born charges with their ground state (8 atoms, 200 k-points, further k-points of its own for the field's response): 2.3 min on 16 vCPUs (AMD EPYC).", "pydefect, finite-size charge corrections, 7 runs: 2 to 4 s each on 4 vCPUs (AMD EPYC), summing to 19 s.", "Its runs, timed or not, include those on the perfect crystal, and any on an element, but not those behind its hull of competing phases."]}}